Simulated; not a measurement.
{"formula": "HfTiO4", "space_group": "I4_1/a", "property": "pair of antisites", "of": {"defect": "Hf and Ti on each other's sites", "charge": 0}, "method": {"name": "r²SCAN supercell, relaxed in a fixed cell", "program": "dft", "known_error": "It wasn't checked against measurement; in our tests larger cells changed it by up to 0.52 eV, and may change it by more where the two atoms aren't neighbours or leave their sites."}, "notes": ["Two nearby atoms of unlike elements, from among Hf and Ti, were exchanged in a supercell of 108 atoms that repeats every 10.4 Å, and all atoms were relaxed in the fixed cell.", "Only the neutral defect was calculated, though in a crystal with a gap a charged one may cost less.", "The values leave out spin–orbit coupling.", "The remaining notes are on the crystal's structure and ground state.", "In a wide-gap oxide of Ti, V, Nb, Ta, Mo or W, the gap in r²SCAN is typically 0 to 15% below the measured edge of absorption, by our tests."], "values": {"energy_to_exchange_two_nearby_atoms_eV": 1.01}, "structure": {"origin_choice": 2, "cell": {"a": 4.944, "c": 10.421}, "sites": [["Hf", "4a", 0, 0.25, 0.125], ["Ti", "4b", 0, 0.25, 0.625], ["O", "16f", 0.1862, 0.0172, 0.2885]], "relaxed_in": "r²SCAN", "starting_structure": "a calculated one from the Alexandria database"}, "ground_state": {"method": "r²SCAN", "program": "dft", "energy_above_hull_meV_per_atom": 19, "magnetic_order": "none"}, "notes_on_the_results": {"notes": ["The cheapest pair is Hf–Ti (3.50 Å), whose exchange takes 1.01 eV.", "The mean distance to the atoms that were nearest to each site goes from 2.19 to 2.21 Å with Ti on Hf's site (8 O, which end at 1.87 to 2.84 Å) and from 1.85 to 2.02 Å with Hf on Ti's site (4 O). Those atoms are each site's nearest before the swap, and needn't be so afterwards. The distances that shorten by 0.4 Å or more, to under 3.6 Å, are 2 O–Ti from 2.66 to 2.20 Å, 1 O–O from 3.27 to 2.83 Å, 1 O–O from 3.86 to 3.13 Å and 1 O–O from 4.08 to 3.58 Å.", "The crystal's gap in r²SCAN is 3.70 eV, and the swap leaves 2.0 empty states in it, about 3.3 eV above the valence band. Further empty levels lie down to about 0.2 eV under the conduction band.", "One Hf lies 6.1 Å away, about as far as the supercell reaches, yet its bond to one O, which is 5.9 Å from the defect, goes from 2.25 to 2.38 Å. So the distortion may be that of the defect and its copies together, and a lone one's may differ. A learned potential (PET-OMat) gave DFT its first guesses, and found no other low minimum by pushing the atoms around this pair, leaving aside any in which it goes back. Also relaxed: Hf–Ti (3.59 Å), 0.32 eV higher."]}, "run_times": {"this_property": ["The learned potential PET-OMat, relaxations of a supercell with an antisite pair (108 atoms, 2 defect positions): 56 s on 16 vCPUs (Intel Xeon).", "r²SCAN relaxation in a fixed cell, 3 runs (108 atoms, 4 k-points, 7 steps): 60 to 73 s each on 16 vCPUs (AMD EPYC), summing to 3.4 min.", "r²SCAN single point, 5 runs (108 atoms): from 49 s (4 k-points, spin-polarised) to 2.5 min (3×3×3 k-mesh) on 16 vCPUs (AMD EPYC), summing to 6.2 min.", "r²SCAN single point, 2 runs (12 atoms): 6 s (36 k-points) and 11 s (243 k-points) on 4 vCPUs (AMD EPYC).", "Together these used 2.8 vCPU-hours.", "Its runs, timed or not, include those on the perfect crystal."]}}